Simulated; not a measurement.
{"formula": "AgAuC4S4O12F12", "space_group": "C2/c", "property": "one free layer's structure and bands, and the energy to peel it off the crystal", "method": {"name": "r²SCAN+rVV10, with HSE06 for the gap that is marked so", "program": "dft", "known_error": "In our tests its exfoliation energies lay within the wide scatter of measurements for three crystals and 35% under the one measurement for a fourth, the gaps of 11 monolayers were on average a fifth narrower than tunnelling spectra give on a substrate (which itself narrows them), and the ionisation energies of three dichalcogenides were within 0.15 eV of the usual values on a substrate, so that with the narrow gaps their affinities came out 0.4 to 0.6 eV too large, while wide-gap BN's ionisation energy was 1.5 eV too small. Those tests were all without HSE06."}, "notes": ["X lies along the layer's a, and Y along its b.", "The layer's other figures leave out spin–orbit coupling.", "The shortest contact between the crystal's layers is F–F.", "The layer was relaxed with about 14 Å of vacuum between its images, keeping its symmetry, and wasn't tested for distortions or unstable vibrations. Its cell is converged to about 0.3% by its stress, with any steps made between relaxations in fixed cells.", "The space group and the ground state are the bulk crystal's, as are the sizes of the errors in the later notes, though their warnings about the method hold for the layer too.", "The remaining notes are on the crystal's structure and ground state.", "r²SCAN+rVV10 puts Cu's and Ag's filled d levels too high, so such a compound's gap is typically 0.8 to 1.5 eV too narrow, and can close."], "caution": "Some of these results are doubtful; see the notes after them.", "values": {"exfoliation_energy_meV_per_Å2": 10.2, "exfoliation_energy_meV_per_atom": 12, "layer_band_gap_eV": 0.71, "layer_gap_is_direct": null, "layer_least_direct_gap_eV": 0.76, "layer_least_direct_gap_at": "X", "layer_band_gap_hse06_eV": 1.96, "layer_band_gap_with_spin_orbit_eV": 0.7, "layer_ionisation_energy_eV": 6.54, "layer_electron_affinity_eV": 5.82, "layer_magnetic_order": "none", "layer_thickness_between_outermost_nuclei_Å": 9.0, "layer_strain_when_freed_percent": {"least": -0.4, "greatest": 0.7}, "layer_spacing_in_the_crystal_Å": 10.6, "shortest_contact_between_layers_Å": 2.81}, "structure": {"free_layer": {"layer_group_in_its_standard_setting": "p2/b11", "cell": {"a": 4.819, "b": 17.159, "gamma": 90.0}, "columns": ["element", "x", "y", "height_Å"], "atoms": [["Ag", 0.3391, 0.25, 0.0], ["Ag", 0.6609, 0.75, 0.0], ["Au", 0.0, 0.0, 0.0], ["Au", 0.0, 0.5, 0.0], ["C", 0.206, 0.5978, -3.676], ["C", 0.794, 0.0978, -3.676], ["C", 0.2358, 0.8637, -3.615], ["C", 0.7642, 0.3637, -3.615], ["C", 0.2358, 0.6363, 3.615], ["C", 0.7642, 0.1363, 3.615], ["C", 0.206, 0.9022, 3.676], ["C", 0.794, 0.4022, 3.676], ["S", 0.3401, 0.6008, -1.937], ["S", 0.6599, 0.1008, -1.937], ["S", 0.1626, 0.8582, -1.792], ["S", 0.8374, 0.3582, -1.792], ["S", 0.1626, 0.6418, 1.792], ["S", 0.8374, 0.1418, 1.792], ["S", 0.3401, 0.8992, 1.937], ["S", 0.6599, 0.3992, 1.937], ["O", 0.4561, 0.6776, -1.828], ["O", 0.5439, 0.1776, -1.828], ["O", 0.4884, 0.0338, -1.735], ["O", 0.5116, 0.5338, -1.735], ["O", 0.0027, 0.289, -1.639], ["O", 0.9973, 0.789, -1.639], ["O", 0.0116, 0.4317, -1.629], ["O", 0.9884, 0.9317, -1.629], ["O", 0.069, 0.5951, -1.134], ["O", 0.931, 0.0951, -1.134], ["O", 0.4255, 0.8629, -1.117], ["O", 0.5745, 0.3629, -1.117], ["O", 0.4255, 0.6371, 1.117], ["O", 0.5745, 0.1371, 1.117], ["O", 0.069, 0.9049, 1.134], ["O", 0.931, 0.4049, 1.134], ["O", 0.0116, 0.0683, 1.629], ["O", 0.9884, 0.5683, 1.629], ["O", 0.0027, 0.211, 1.639], ["O", 0.9973, 0.711, 1.639], ["O", 0.4884, 0.4662, 1.735], ["O", 0.5116, 0.9662, 1.735], ["O", 0.4561, 0.8224, 1.828], ["O", 0.5439, 0.3224, 1.828], ["F", 0.4196, 0.6075, -4.502], ["F", 0.5804, 0.1075, -4.502], ["F", 0.0009, 0.3634, -4.294], ["F", 0.9991, 0.8634, -4.294], ["F", 0.3842, 0.8013, -3.941], ["F", 0.6158, 0.3013, -3.941], ["F", 0.0854, 0.53, -3.928], ["F", 0.9146, 0.03, -3.928], ["F", 0.3789, 0.9274, -3.905], ["F", 0.6211, 0.4274, -3.905], ["F", 0.0241, 0.6549, -3.854], ["F", 0.9759, 0.1549, -3.854], ["F", 0.0241, 0.8451, 3.854], ["F", 0.9759, 0.3451, 3.854], ["F", 0.3789, 0.5726, 3.905], ["F", 0.6211, 0.0726, 3.905], ["F", 0.0854, 0.97, 3.928], ["F", 0.9146, 0.47, 3.928], ["F", 0.3842, 0.6987, 3.941], ["F", 0.6158, 0.1987, 3.941], ["F", 0.0009, 0.1366, 4.294], ["F", 0.9991, 0.6366, 4.294], ["F", 0.4196, 0.8925, 4.502], ["F", 0.5804, 0.3925, 4.502]], "relaxed_in": "r²SCAN+rVV10"}, "bulk_crystal": {"cell": {"a": 21.672, "b": 4.787, "c": 17.236, "beta": 101.89}, "sites": [["Ag", "4e", 0, 0.3502, 0.25], ["Au", "4a", 0, 0, 0], ["C", "8f", 0.171, 0.2192, 0.9078], ["C", "8f", 0.1732, 0.1799, 0.6468], ["S", "8f", 0.0846, 0.1593, 0.8811], ["S", "8f", 0.0925, 0.3315, 0.6265], ["O", "8f", 0.0542, 0.4273, 0.878], ["O", "8f", 0.0523, 0.0656, 0.6091], ["O", "8f", 0.0773, 0.0118, 0.4533], ["O", "8f", 0.0859, 0.4924, 0.0582], ["O", "8f", 0.0755, 0.0077, 0.3104], ["O", "8f", 0.0867, 0.4467, 0.7015], ["F", "8f", 0.1858, 0.3774, 0.9719], ["F", "8f", 0.1881, 0.348, 0.8472], ["F", "8f", 0.1878, 0.0884, 0.5801], ["F", "8f", 0.2004, 0.0247, 0.4204], ["F", "8f", 0.1763, -0.0296, 0.6977], ["F", "8f", 0.2135, 0.6213, 0.178]], "relaxed_in": "r²SCAN+rVV10", "starting_structure": "a calculated one from the Materials Cloud three-dimensional crystals database, as copied in the data set Massive Atomic Diversity"}}, "ground_state": {"method": "r²SCAN+rVV10", "program": "dft", "energy_above_hull_meV_per_atom": 193, "magnetic_order": "none"}, "notes_on_the_results": {"notes": ["The layer's gap comes out indirect, with its valence top at X and its conduction bottom at Γ, but by under 0.1 eV, too little for the method to settle.", "In HSE06, by the DFT code, at the same positions and without spin–orbit coupling, the layer's gap is 1.96 eV, direct or nearly so. The crystal's gap in HSE06 is 2.00 eV.", "In the DFT code's r²SCAN+rVV10, the layer's gap is 0.70 eV with spin–orbit coupling and 0.71 eV without.", "The remaining notes are on the crystal's structure and ground state.", "The crystal's relaxation moved far from the starting structure."]}, "run_times": {"this_property": ["r²SCAN+rVV10 single point, 13 runs (68 atoms): from 24 s (8 k-points, cell with vacuum) to 60 s (56 k-points) on 16 vCPUs (AMD EPYC), summing to 9.6 min.", "r²SCAN+rVV10 relaxation in a fixed cell, 4 runs (68 atoms, 14 k-points, cell with vacuum): from 63 s (8 steps) to 1.7 min (10 steps) on 16 vCPUs (AMD EPYC), summing to 5.5 min.", "r²SCAN+rVV10 single point with band energies, 4 runs (68 atoms, 14 k-points, cell with vacuum): from 52 s (bands at 18 k-points) to 96 s (bands at 38 k-points) on 16 vCPUs (AMD EPYC), summing to 5.3 min.", "HSE06 single point with band energies, 2 runs (68 atoms): 88 s (4 k-points, bands at 1 k-point, cell with vacuum) and 91 s (15 k-points, bands at 4 k-points) on 32 vCPUs.", "r²SCAN+rVV10+SOC single point with band energies (68 atoms, 8 k-points, bands at 11 k-points, cell with vacuum): 2.6 min on 16 vCPUs (AMD EPYC).", "Together these used 7.7 vCPU-hours."]}}